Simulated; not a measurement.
{"formula": "SrV4O8", "space_group": "C2/m", "property": "relaxed structure and formation energy", "method": {"name": "r²SCAN", "program": "dft", "known_error": "On oxides and halides in our tests, it missed measured formation enthalpies by 0.07 eV per atom and volumes by 1% on average. Its competing phases and elements may have used any of our builds. Put on one zero, their energies agreed within 0.13 meV per atom in nine of ten, but about one magnetic run in fifty ended in another state."}, "notes": ["A learned potential took the relaxation's first steps, and DFT finished it. No distortion of lower symmetry was looked for, except any that an order of spins or orbitals brings, so the crystal may be unstable against one.", "The hull is built from a list of measured and predicted phases of these elements, in the same method. Most of those were relaxed by a learned potential and then loosely by DFT, which in a few left the potential's cell as it was.", "In our tests the cohesive energies of 22 transition metals missed by 0.4 eV per atom on average, and a compound carries its elements' errors in proportion.", "A label such as V1 counts that element's sites, in the structure's order.", "Through its 6 O, Sr shares faces with 2 V, and corners with 12 V. Through its 6 O, V1 shares edges with 6 V, and corners with 4 Sr. Through its 6 O, V2 shares a face with 1 Sr, edges with 6 V, and corners with 2 Sr.", "The formation energy is relative to fcc Sr (ferromagnetic in r²SCAN, unlike the real metal; the moments lower that metal by about 8 meV per Sr atom), bcc V and O₂ molecules.", "Our list of phases has no other structure of this formula, so none was compared.", "Without a U, r²SCAN can turn an insulating oxide or halide with moments into a metal.", "r²SCAN can give a metal moments that are too large, or that the real one lacks, and can choose the wrong order."], "caution": "Some of these results are doubtful; see the notes after them.", "values": {"formation_energy_eV_per_atom": -2.739, "energy_above_hull_meV_per_atom": 83, "cohesive_energy_eV_per_atom": 6.06, "band_gap_eV": 0.0, "states_at_fermi_level_per_eV_per_atom": 0.12, "unenhanced_sommerfeld_coefficient_mJ_per_K2_per_mol_of_atoms": 0.28, "density_g_per_cm3": 4.01, "volume_Å3_per_atom": 13.35, "magnetic_order": "ferromagnetic", "kind_of_order_is_decided_in_this_method": false, "net_moment_μB_per_formula_unit": 6.0, "dimensions_of_bonding": 3, "is_polar": false, "nearest_neighbours_Å": {"V–O": 1.8, "Sr–O": 2.53}, "neighbours": {"Sr": "6 O (4 at 2.53 and 2 at 2.56 Å)", "V1": "6 O (2 at 1.94, 2 at 1.99 and 2 at 2.04 Å) [VO₆ octahedron, angles 81 to 101°]", "V2": "6 O at 1.80 to 2.10 Å [VO₆ octahedron, uneven bonds, angles 81 to 103°]", "O1": "3 V (2 at 1.94 and 1 at 2.10 Å) and 1 Sr at 2.56 Å", "O2": "3 V (1 at 1.80 and 2 at 2.04 Å)", "O3": "3 V (1 at 1.94, 1 at 1.99 and 1 at 2.01 Å) and 1 Sr at 2.53 Å"}, "shortest_distances_of_other_pairs_Å": {"V–V": 2.74, "Sr–V": 3.2}, "lowest_mixture_of_other_formulas": [{"formula": "SrV6O11", "space_group": "P6_3/mmc", "share_of_atoms": 0.554, "formation_energy_eV_per_atom": -2.779, "structure_is_from": "the Materials Project"}, {"formula": "V3O5", "space_group": "C2/c", "share_of_atoms": 0.246, "formation_energy_eV_per_atom": -2.672, "structure_is_from": "the Materials Project"}, {"formula": "Sr3V2O8", "space_group": "R-3m", "share_of_atoms": 0.2, "formation_energy_eV_per_atom": -3.125, "structure_is_from": "the Materials Project"}], "energy_above_that_mixture_meV_per_atom": 83}, "structure": {"cell": {"a": 9.979, "b": 5.839, "c": 7.857, "beta": 130.71}, "sites": [["Sr", "2a", 0, 0, 0], ["V", "4h", 0, 0.2345, 0.5], ["V", "4i", 0.2844, 0, 0.5375], ["O", "4i", 0.0076, 0, 0.3316], ["O", "4i", 0.5171, 0, 0.6816], ["O", "8j", 0.2414, 0.2462, 0.3273]], "relaxed_in": "r²SCAN", "before_relaxation": {"source": "a calculated one from the Alexandria database", "space_group": "C2/m", "cell": {"a": 10.539, "b": 5.924, "c": 7.798, "beta": 129.72}, "sites": [["Sr", "2a", 0, 0, 0], ["V", "4h", 0, 0.2508, 0.5], ["V", "4i", 0.2657, 0, 0.5419], ["O", "4i", 0.0156, 0, 0.3384], ["O", "4i", 0.4915, 0, 0.6665], ["O", "8j", 0.2407, 0.2417, 0.3208]]}}, "notes_on_the_results": {"notes": ["The states at the Fermi level are averaged over about 0.1 eV. Its bands overlap so little that this average may be what gives it most of them, so they and the Sommerfeld coefficient are only rough.", "The magnetic order is undecided, since the lowest states are too close to rank with confidence.", "Any gap is under 0.05 eV, as the valence and conduction bands touch or nearly do. They are at most 0.01 eV apart."]}, "run_times": {"relaxation_and_ground_state": ["The learned potential PET-OMat, first guess at the structure, which DFT may not use (13 atoms): 8 s on 4 vCPUs (AMD EPYC).", "r²SCAN single point, 18 runs: from 9 s (13 atoms, 100 k-points, spin-polarised, light settings) to 2.4 min (13 atoms, 768 k-points, spin-polarised) on 4 vCPUs, summing to 8.5 min.", "r²SCAN single point, 22 runs (spin-polarised): from 7 s (26 atoms, 64 k-points, light settings) to 3.1 min (26 atoms, 384 k-points) on 16 vCPUs, summing to 19 min.", "r²SCAN single point, 6 runs (spin-polarised, light settings): from 3 s (13 atoms, 144 k-points) to 4 s (26 atoms, 64 k-points) on one H100 GPU, summing to 19 s.", "r²SCAN relaxation, 5 runs (spin-polarised): from 12 s (13 atoms, 100 k-points, 9 steps) to 56 s (26 atoms, 54 k-points, 10 steps) on 16 vCPUs, summing to 2.6 min.", "r²SCAN relaxation, 4 runs (26 atoms, spin-polarised): from 5 s (120 k-points, 6 steps) to 6 s (50 k-points, 12 steps) on one H100 GPU, summing to 20 s.", "r²SCAN relaxation (13 atoms, 100 k-points, spin-polarised, 10 steps): 60 s on 4 vCPUs (AMD EPYC 9R45).", "r²SCAN single point with band energies, 2 runs (13 atoms, 768 k-points, spin-polarised): 3 s (bands at 15 k-points) and 4 s (bands at 375 k-points) on one H100 GPU.", "r²SCAN single point with band energies (13 atoms, 768 k-points, bands at 22 k-points, spin-polarised): 24 s on 16 vCPUs (AMD EPYC).", "Together these used 6.5 vCPU-hours and 47 s of an H100."]}}